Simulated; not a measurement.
{"film": "amorphous In–Ga–Zn oxide (In:Ga:Zn = 2:1:3)", "defect": "one added H", "method": "Plane-wave PAW DFT in VASP 6.6.1, with the potentials In_d, Ga_d_GW, Zn, O and H, at 450 eV, in a periodic amorphous cell of about 72 metal atoms, made self-consistent at the one k-point (¼, ¼, ¼). Each run begins with a rough one in PBEsol, which in a charged cell gives a BRMIX warning, as it starts from neutral atoms. Every run is a single point at a structure that r²SCAN relaxed in our DFT code, in a cell that a learned potential had quenched. A defect's structure is a minimum from a search about one site. It needn't be the lowest there, nor its charge the stable one. The cell has one defect for about 100 O, and a uniform background cancels any charge. Its O are matched to the perfect film's by the least movement, which also names any vacant site, and a distance from the defect is from the nearest of that site and its H. r²SCAN and LAK are meta-GGAs, and HSE06 is a screened hybrid. A quadrupole coupling, as NMR sees it, is C_Q = eQV_zz/h, where V_zz is the largest principal value in size of the electric field gradient at the nucleus, with the atoms at rest and no spin. η is that tensor's asymmetry, from 0 to 1, and near 1 the sign of C_Q means little. Q is 2.85783 for ²H, −25.58 for ¹⁷O, 772 for ¹¹⁵In, 107 for ⁷¹Ga and 122 for ⁶⁷Zn, in mb (Pyykkö, Mol. Phys. 116, 1328, 2018), the last good to 8%. The cores are frozen, so their polarisation is left out. The atoms described are any H, any hydroxyl's O, the nearest metal to any H on metal and, where electrons are trapped, the nearby metal or pair of metals whose spheres gain most s electrons in r²SCAN. Beside an H, those must also match the metals that hold the electrons in our DFT code. If that leaves no O or no metal, the most changed one is added, which is that within 4 Å whose 1s level the defect moves most, up or down. In, Ga and Zn count as bonded to O within 2.65, 2.35 and 2.5 Å, and to H within 2.45, 2.2 and 2.25, and H to O within 1.3.", "film's_making": "The film is modelled by 7 cubic, periodic and stoichiometric cells of 162 atoms, with no surface and no hydrogen of their own. A learned potential cooled each from a melt, at 10 K/ps from 1,900 to 700 K, at no pressure. 3 more of this film's cells were dropped for beginning to crystallise. r²SCAN relaxed the cells to zero pressure, though a cube keeps a shear stress of about 1 GPa, and aged them: it put a vacancy (neutral, and +2) or a proton at each O, or a hydride beside each metal atom, relaxed, undid that and relaxed again, and kept any form that was over 0.04 eV lower with no O–O or metal–metal bond. A wider search can still find lower ones. A sputtered or ALD film isn't made so, and its structure may differ.", "known_errors": "Against PySCF's r²SCAN with all electrons in 11 small molecules, the gradients at In, Ga and Zn were on average 10 to 12% too small with the usual potentials, and 2 to 4% with semicore ones, which free the next s and p shells. With either they were about 4% too small at O, and 3% too large at H. In four cells of amorphous InGaZnO₄, semicore potentials raised In's by 10%, Ga's by 9% and Zn's by 4%. No value here is corrected for that. In five defects' cells with the usual potentials, a cutoff of 600 eV or four k-points moved an element's in r²SCAN by under 1% on average. No larger cell was tried, and no second code has repeated a film.", "lab_check": "Against seven measured couplings of Zn, Ga and O in crystalline oxides and hydroxides, r²SCAN's median miss was 20%, which misses our bar of 15%, LAK's 20% and HSE06's 18%. r²SCAN's were 20 to 26% too small at three Ga, 43% at the one Zn, and up to 17% too large at three O. With semicore potentials, which we tried afterwards, its median miss was 18%. We found none at In or H, or in a film.", "series": "Quadrupole couplings: added H atoms in amorphous In–Ga–Zn oxide (In:Ga:Zn = 2:1:3)", "cell": {"name": "cell 5, site 88", "atoms_with_no_defect": "In24 Ga12 Zn36 O90", "side_Å": 12.71, "film's_density_g/cm³": 6.06}, "charge": "−1", "hydrogen_is": "a hydroxyl", "atoms_within_4_Å_of_the_defect_or_described_below,_by_their_numbers_in_this_cell,_xyz_in_Å": "H 162: 0.00 0.00 0.00; O 77: 0.31 0.80 -0.54; O 90: -0.54 -1.37 0.64; Zn 59: 0.74 -0.07 -2.40; Ga 30: -2.38 -1.13 0.43; Zn 46: 2.28 1.12 -0.92; O 102: 2.31 -1.50 0.50; In 19: -0.10 2.21 1.91; In 8: 0.78 -2.83 -0.20; Zn 62: -0.12 2.80 -1.02; O 115: 1.68 0.96 2.36; O 110: 0.67 -1.96 -2.31; Ga 34: 2.11 -0.82 2.19; O 101: -2.39 -1.34 -1.59; O 88: -1.31 2.99 0.41; O 118: -3.38 0.53 0.45; Zn 64: -2.38 0.31 -2.50; O 140: -1.47 1.12 2.97; In 6: -0.61 -2.47 2.60; O 161: -0.75 0.33 -3.57; O 74: -2.47 -1.46 2.37; Zn 63: -2.95 2.32 -0.35; O 119: 1.85 3.07 -1.31; O 138: 3.79 0.91 0.22; O 131: 1.03 -1.53 3.49; Zn 52: 2.82 1.02 -3.27", "about_this_form": ["In r²SCAN this form's highest filled level lies over the conduction edge or within 0.3 eV of it, so in a larger cell the band may take its electrons.", "Its H is bonded as at charge +1, and metals nearby trap the two further electrons. Except in Ga-rich films with no In, such forms nearly always lie over their site's form at +1 in HSE06, even with the Fermi level at the conduction edge.", "The film doesn't go back once this defect is undone, so its changes include a lasting rearrangement."], "nuclei": [{"nucleus": "²H of atom 162", "is": "a hydroxyl's H", "neighbours_(and_how_many_O_each_metal_has)": "nearest O at 1.010 and 1.61 Å; its O has Zn at 2.03 Å (3 O), Zn at 2.10 Å (3 O), Zn at 2.10 Å (4 O)", "C_Q_MHz": {"r²SCAN": 0.174, "LAK": 0.171, "HSE06": 0.174}, "η": {"r²SCAN": 0.03, "LAK": 0.03, "HSE06": 0.03}}, {"nucleus": "¹⁷O of atom 77", "is": "a hydroxyl's O", "neighbours_(and_how_many_O_each_metal_has)": "Zn at 2.03 Å (3 O), Zn at 2.10 Å (3 O), Zn at 2.10 Å (4 O); H at 1.010 Å", "from_the_defect_Å": 1.01, "in_the_perfect_film": "Zn at 1.85 Å (4 O), Zn at 1.92 Å (5 O), Zn at 2.00 Å (5 O), Zn at 2.03 Å (4 O)", "moved_from_there_Å": 1.61, "in_the_perfect_film_in_r²SCAN": {"C_Q_MHz": 1.85, "η": 0.91}, "C_Q_MHz": {"r²SCAN": -4.6, "LAK": -4.78, "HSE06": -4.73}, "η": {"r²SCAN": 0.36, "LAK": 0.29, "HSE06": 0.34}}, {"nucleus": "⁶⁷Zn of atom 52", "is": "a metal with a share of the trapped electrons", "neighbours": "O at 2.01, 2.01 and 2.12 Å; nearest metal Zn at 2.42 Å", "from_the_defect_Å": 4.44, "in_the_perfect_film": "O at 2.00, 2.07, 2.08, 2.14 and 2.17 Å; nearest metal Zn at 2.97 Å", "moved_from_there_Å": 0.55, "s_electrons_gained_in_r²SCAN": 0.15, "in_the_perfect_film_in_r²SCAN": {"C_Q_MHz": 17.6, "η": 0.08}, "C_Q_MHz": {"r²SCAN": 25.9, "LAK": 26.5, "HSE06": 26.5}, "η": {"r²SCAN": 0.42, "LAK": 0.46, "HSE06": 0.46}}, {"nucleus": "⁶⁷Zn of atom 59", "is": "a metal with a share of the trapped electrons", "neighbours": "O at 1.89, 1.94 and 2.10 Å; nearest metal Zn at 2.44 Å", "from_the_defect_Å": 2.51, "in_the_perfect_film": "O at 1.92, 1.97, 1.97, 2.03 and 2.50 Å; nearest metal Zn at 2.77 Å", "moved_from_there_Å": 0.99, "s_electrons_gained_in_r²SCAN": 0.08, "in_the_perfect_film_in_r²SCAN": {"C_Q_MHz": 12.0, "η": 0.62}, "C_Q_MHz": {"r²SCAN": 21.6, "LAK": 22.3, "HSE06": 22.1}, "η": {"r²SCAN": 0.4, "LAK": 0.43, "HSE06": 0.46}}], "other_atoms_within_4_Å": {"columns": "the atom (and its neighbours), its distance from the defect in Å, C_Q in MHz in the perfect film in r²SCAN, the same here in r²SCAN, LAK and HSE06, and η here in r²SCAN", "rows": ["O 90 (In2Ga, was InGaZn) 1.61 4.31 -3.56 -3.37 -3.70 0.41", "Ga 30 (5 O) 2.67 13.3 -11.9 -12.0 -12.4 0.96", "Zn 46 (3 O, was 4 O) 2.70 -29.4 -22.5 -22.6 -23.0 0.15", "O 102 (In2Ga, was In2GaZn) 2.80 2.76 5.03 4.66 5.28 0.06", "In 19 (5 O) 2.92 272 310 308 327 0.62", "In 8 (6 O, was 5 O) 2.94 160 -93 -93 -99 0.98", "Zn 62 (4 O) 2.98 31.6 33.0 33.6 33.8 0.84", "O 115 (In2Ga, was In2GaZn) 3.06 -1.86 4.21 3.95 4.41 0.28", "O 110 (In2Zn2) 3.10 -3.38 -2.46 -2.34 -2.56 0.49", "Ga 34 (4 O) 3.15 18.9 -14.5 -14.4 -15.2 0.87", "O 101 (In2GaZn, was In2GaZn2) 3.17 0.90 -1.18 -1.17 -1.21 0.59", "O 88 (InZn2) 3.29 4.79 3.32 3.10 3.45 0.43", "O 118 (GaZn3) 3.45 -2.21 -2.66 -2.57 -2.77 0.45", "Zn 64 (4 O) 3.47 -24.2 29.2 29.6 29.6 0.72", "O 140 (In2Zn) 3.50 5.31 4.57 4.22 4.81 0.32", "In 6 (6 O, was 5 O) 3.64 218 -171 -169 -180 0.71", "O 161 (InZn3) 3.66 -2.92 -2.85 -2.69 -2.99 0.69", "O 74 (In2GaZn, was In2Ga) 3.72 5.77 3.67 3.41 3.85 0.72", "Zn 63 (4 O) 3.77 23.6 31.3 32.0 31.4 0.19", "O 119 (Zn4) 3.82 -2.76 -1.39 -1.30 -1.44 0.17", "O 138 (In2Zn2) 3.90 3.29 -1.84 -1.82 -1.93 0.70", "O 131 (InGaZn) 3.95 5.00 4.12 3.77 4.34 0.23"]}, "run_times": ["r²SCAN ground state, with core levels and field gradients, in VASP, 2 runs (162 to 163 atoms): 600 to 831 s each on 16 vCPUs (AMD EPYC).", "LAK ground state, with core levels and field gradients, in VASP (163 atoms): 900 s on 16 vCPUs (AMD EPYC).", "HSE06 ground state, with core levels and field gradients, in VASP (163 atoms): 3,464 s on 16 vCPUs (Intel Xeon)."]}